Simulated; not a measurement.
{"formula": "Mg2PtIrO8", "space_group": "Cmmm", "property": "magnetocrystalline anisotropy and orbital moments", "method": {"name": "r²SCAN with spin–orbit coupling, by second variation with a local stand-in for r²SCAN's exchange–correlation kernel in the spins' response", "program": "dft", "known_error": "On 20 ferromagnetic metals in our tests, given their measured structures and orders, it had the measured easy direction for 15 and the anisotropy constant within a factor of two for 10, but another order can reverse its sign."}, "notes": ["These values belong to the calculated collinear order, which may well not be the real one, and another order would have others.", "The finest k-mesh has 1,152 points, with 147 empty bands and a smearing of 0.1 eV.", "An element's sites are numbered as they come in the structure.", "The remaining notes are on the crystal's structure and ground state.", "Without a U, r²SCAN can turn an insulating oxide or halide with moments into a metal.", "r²SCAN can give a metal moments that are too large, or that the real one lacks, and can choose the wrong order."], "caution": "The crystal's structure or ground state is in some doubt; see the notes after the results.", "values": {"anisotropy_constant_MJ_per_m3": null}, "structure": {"cell": {"a": 6.42, "b": 6.58, "c": 6.187}, "sites": [["Mg", "4k", 0, 0, 0.2472], ["Pt", "2b", 0.5, 0, 0], ["Ir", "2c", 0.5, 0, 0.5], ["O", "4g", 0.2047, 0, 0], ["O", "4h", 0.2154, 0, 0.5], ["O", "8n", 0, 0.3136, 0.2547]], "relaxed_in": "r²SCAN", "starting_structure": "a calculated one from the Alexandria database"}, "ground_state": {"method": "r²SCAN", "program": "dft", "energy_above_hull_meV_per_atom": 93, "magnetic_order": "antiferromagnetic", "kind_of_order_is_decided_in_this_method": false}, "notes_on_the_results": {"notes": ["None of the figures below is given as a value, since it is an oxide or a halide that comes out as a metal, which is often false and then spoils the anisotropy.", "Spin–orbit coupling is added to the collinear state by second variation. In r²SCAN the spin moments within atomic spheres are Pt ±0.27, Ir ±0.14, O1 ±0.35, O2 ±0.10 μB. The magnetic atoms are taken to be those of Pt and Ir.", "The easiest direction comes out as [0.10 1 0]. Spins along c cost 0.384 meV per magnetic atom more, and along [1 −0.09 0], the hardest, 3.457. The barrier between the first two is K = 0.94 MJ/m³, to within about 0.06 from the k-points and their smearing. The order has less symmetry than the crystal, and this is for the domain whose spins are reversed by the shortest step along [1 −1 0] and kept by that along [110].", "Orbital moments within atomic spheres, in second variation, with the spins along [0.10 1 0] and then along c, and positive where parallel to the atom's spin: Pt −0.007 and 0.037; Ir −0.016 and −0.006; O1 0.010 and 0.025; O2 0.009 and 0.001; O3 −0.003 and 0.000 μB.", "In the calculated order, spins are parallel out to 3.09 Å, and opposed in half of the Ir–Ir pairs at 4.60 Å and in half of the Pt–Pt pairs at 4.60 Å. The real crystal's pattern can be another.", "The remaining notes are on the crystal's structure and ground state.", "The magnetic order is undecided, since the lowest states are too close to rank with confidence."]}, "run_times": {"this_property": ["r²SCAN single point with force-theorem magnetic anisotropy, 2 runs (24 atoms, 144 k-points, spin-polarised): 70 s and 4.0 min (1,152-point k-mesh for the non-self-consistent bands) on 16 vCPUs (AMD EPYC).", "pymatgen, Ewald sums of magnetic dipoles: 1 s on 4 vCPUs (AMD EPYC).", "Together these used 83 vCPU-minutes."]}}